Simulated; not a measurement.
{"property": "migration barrier of a dopant or an impurity", "host": "ZrO2", "host_structure": "monoclinic", "guest": "Ti", "defect": "interstitial Ti", "charge": 4, "unpaired_electrons": 0, "choice_of_charge": "A rough first look in r²SCAN tried the charges +4, +3 and +2. This one was taken as the lowest of those over part of the gap. It needn't be the stable one at a given Fermi level.", "definition": "The highest point of the lowest path that was found on which the guest can travel without end in at least one direction, counted from the defect's lowest form (a form is a relaxed local minimum), at a fixed charge and spin. As for diffusion in equilibrium, the path needn't pass through that form, though a guest that starts there has to get out of it first. The guest may take a host atom's site while that atom stays beside it (within 3.3 Å for the lowest form, unless the path has a lower one, and about 4.7 Å on the way, or 0.3 Å more in the larger cell). It leaves out the energy to form the defect, and any trapping at others.", "method": "Plane-wave PAW DFT in our DFT code, on the host's r²SCAN lattice, with the supercell fixed and all atoms free. Forms were relaxed from many starts and joined by climbing-image elastic bands, in r²SCAN at 420 eV, in 96 sites with one mean-value k-point. The search then went on from its low forms and hops in 240 sites with the Γ point. In all it took 177 relaxations and 130 bands in r²SCAN. r²SCAN's barrier is from single points on the deciding structures, at 520 eV with one mean-value k-point. HSE06's adds to each of those the change from r²SCAN to HSE06 in the 96-site cell, where both relaxed the forms and the bands. HSE06 had no search of its own. The barrier has no spin polarisation. Single points at 420 eV, with the searches' k-points, then tested the lowest form and the highest saddle against r²SCAN's triplet and, if that lay under 2.5 eV above, against a start with opposite spins. Warnings about magnetism can come from those. A charged cell has a uniform background, and no correction, which would nearly cancel in a barrier. There is no zero-point, thermal, spin–orbit or added dispersion term.", "known_errors": "Against measured barriers of interstitials, r²SCAN missed 13 in covalent semiconductors, mostly silicon, by 0.11 eV on average (at worst 0.75 too low); 5 of H, Li and He in TiO₂, SnO₂ and In₂O₃ by 0.42 eV on average (at worst 1.15 too low); and 10 loosely measured ones, most in nitrides, by 0.43 eV on average (at worst 1.15 too low). HSE06 did about as well. None was of a halogen or in HfO₂, ZrO₂ or Al₂O₃, and a measured barrier can include trapping or be along a harder direction. The search can miss a lower form or path. A second one, with other random starts and twice the effort, moved 3 of 97 barriers by over 0.1 eV. VASP, on the same structures, came within 0.02 eV of 18 r²SCAN barriers of closed-shell defects in hosts with a gap, on average, and 0.11 at worst.", "migration_barrier_eV": {"r2SCAN": 2.18, "HSE06": 2.1}, "r2SCAN_barrier_is_for_travel": "along [1 0 1]", "directions": {"about": "These are r²SCAN's as relaxed, and those by extent count from form A. Directions and planes are in the conventional cell, and stand for their equivalents, which together may span more dimensions than one path does. All but the lowest had a lighter search, and so are upper bounds.", "r2SCAN_barriers_by_extent_of_travel_eV": {"along [1 0 1]": 2.18, "in all three dimensions": 2.44}}, "path": {"about": "Structures and energies here are r²SCAN's as relaxed, before the final single points, and energies count from form A. A letter stands for all of a form's copies by symmetry, and a hop may be taken either way. Up to five of the lowest forms are listed, with those on the path. Other atoms than those named may lie well off their sites.", "forms": {"A": {"r2SCAN_energy_eV": 0.0, "is": "Ti between the sites. Nearest to the guest are 5 O at 1.83 to 1.96 Å."}, "B": {"r2SCAN_energy_eV": 0.7, "is": "Ti 0.8 Å from a site of Zr, with a displaced Zr atom 2.7 Å from it. Nearest to the guest are 4 O at 1.75 to 1.99 Å."}, "C": {"r2SCAN_energy_eV": 1.0, "is": "Ti between the sites, with a displaced Zr atom 2.9 Å from it. Nearest to the guest are 5 O at 1.80 to 2.08 Å."}, "D": {"r2SCAN_energy_eV": 1.62, "is": "Ti 0.3 Å from a site of Zr, with a displaced Zr atom 2.9 Å from it. Nearest to the guest are 5 O at 1.79 to 2.10 Å."}, "E": {"r2SCAN_energy_eV": 1.64, "is": "Ti on a site of Zr, with a displaced Zr atom 3.2 Å from it. Nearest to the guest are 5 O at 1.83 to 2.16 Å."}, "F": {"r2SCAN_energy_eV": 1.75, "is": "Ti between the sites. Nearest to the guest are 5 O at 1.78 to 2.08 Å."}}, "hops": [{"hop": 1, "between": ["A", "C"], "largest_moves": "Ti by 2.4 Å and Zr by 1.7 Å", "r2SCAN_energies_along_it_eV": [0.0, 0.23, 0.77, 1.51, 2.01, 2.18, 1.74, 1.19, 1.0], "is_the_highest": true}, {"hop": 2, "between": ["C", "B"], "largest_moves": "Ti by 0.6 Å", "r2SCAN_energies_along_it_eV": [1.0, 1.0, 0.93, 0.75, 0.7]}, {"hop": 3, "between": ["B", "F"], "largest_moves": "Ti by 2.4 Å", "r2SCAN_energies_along_it_eV": [0.7, 0.82, 1.22, 1.75, 2.11, 2.01, 1.91, 1.75]}, {"hop": 4, "between": ["A", "F"], "largest_moves": "Zr by 1.5 Å and Ti by 1.4 Å", "r2SCAN_energies_along_it_eV": [0.0, 0.25, 0.56, 1.31, 2.02, 1.84, 1.75]}, {"hop": 5, "between": ["A", "A"], "largest_moves": "Ti by 0.9 Å", "r2SCAN_energies_along_it_eV": [0.0, 0.13, 0.31, 0.13, 0.0]}], "a_sequence_of_hops_that_repeats": [1, 2, 3, 4, 5], "at_the_highest_saddle": "Nearest to the guest are 6 O at 1.79 to 2.12 Å."}, "r2SCAN_as_relaxed_by_sites_in_the_supercell_eV": {"96": 2.31, "240": 2.18, "96, for the larger cell's form and saddle": 2.31}, "structures": {"about": "The cells are the host's r²SCAN ones. The atoms are those within 4.5 Å of the guest, in Å from it, as r²SCAN relaxed them. The saddle needn't lie beside the lowest form.", "space_group": "P2_1/c (14)", "conventional_cell_ang": [[5.154, 0.0, 0.0], [0.0, 5.226, 0.0], [-0.872, 0.0, 5.259]], "supercell_ang": [[-3.41, 10.451, -10.518], [3.41, 10.451, 10.518], [14.59, 0.0, 5.259]], "lowest_form": ["Ti 0.00 0.00 0.00", "O 0.92 -1.40 -0.73", "O -1.67 -0.80 0.19", "O 0.47 -0.53 1.75", "O 0.32 1.01 -1.56", "O -0.12 1.77 0.85", "Zr -1.65 0.62 1.98", "Zr 2.38 0.06 -1.59", "O -2.52 1.58 0.08", "O -1.50 -1.11 -2.39", "Zr -0.91 -2.70 -1.07", "O 2.70 1.48 -0.04", "Zr 1.73 -2.25 1.23", "Zr -0.97 2.78 -0.99", "O -0.07 -3.19 0.88", "O 3.23 -1.03 0.17", "Zr -3.15 0.11 -1.46", "O -1.94 1.62 -2.59", "O 1.36 -0.60 -3.33", "Zr 1.63 3.09 1.21", "Zr -0.42 0.45 -3.65", "O 2.26 1.59 2.60", "O -0.58 1.21 3.56", "O 0.82 3.69 -0.70", "O -2.42 -1.04 2.88", "Zr 1.22 0.07 3.85", "O 2.72 -1.10 2.83", "Zr 3.87 0.47 1.62", "O -2.43 -3.63 0.00", "Zr -3.62 -2.16 1.25", "O 0.35 -4.07 -1.73", "O 3.19 1.61 -2.68", "O -4.17 -1.47 -0.66", "O -3.06 1.73 2.78"], "highest_saddle": ["Ti 0.00 0.00 0.00", "O 0.96 1.47 0.32", "O 1.20 -1.22 0.71", "O -1.10 -1.10 -1.07", "O -1.29 -0.55 1.38", "O -1.11 1.43 -1.08", "O 1.47 -0.25 -1.51", "Zr -0.60 -2.63 0.43", "Zr 2.77 0.42 0.09", "Zr -2.87 0.36 -0.07", "Zr 0.24 0.59 -2.86", "Zr -0.51 3.04 0.50", "O -2.11 1.86 1.38", "Zr -0.93 0.84 3.12", "O 0.80 -0.30 3.31", "O 0.14 2.46 2.53", "O 0.22 -2.99 2.34", "Zr 1.96 -1.86 2.67", "O -0.92 -0.79 -3.77", "O 1.18 2.30 -3.00", "O 0.68 -3.89 -0.32", "O -3.47 -0.33 -1.93", "O 3.20 1.87 1.49", "O 3.57 -0.72 1.65", "O -1.71 -3.49 -1.24", "Zr -2.39 -1.93 -2.68", "O -3.83 -1.22 0.73", "O 3.50 1.90 -1.21", "O 3.99 -0.83 -1.04", "O 1.08 -2.91 -2.92", "Zr 2.82 -1.88 -2.60", "O 1.23 4.06 0.75", "O -2.16 -3.46 1.44", "O -1.19 1.82 -3.93"]}, "warnings_in_any_run_including_those_set_aside": {"cutoff_below_recommended": "The cutoff of 420 eV is below the recommended 500 eV.", "changed_orbitals": "An atom's p, d or f electrons moved to other orbitals or atoms between two SCF runs.", "neb_end_point": "The last end point is at least 0.017 eV higher than another geometry on the same side of the energy maximum, so the barrier from this end point is underestimated."}, "run_times": ["a first look at one charge, with several r²SCAN relaxations side by side, in our DFT code (97 atoms): 490 s on 16 vCPUs (AMD EPYC).", "a stretch of the search, which is many r²SCAN relaxations and elastic bands, in our DFT code, 4 runs (97 to 241 atoms): 2,372 to 6,311 s each on 16 vCPUs (AMD EPYC).", "r²SCAN single point, in our DFT code, 2 runs (97 atoms): 23 to 29 s each on 16 vCPUs (AMD EPYC).", "r²SCAN single point, at the higher cutoff and on the finer mesh, in our DFT code, 4 runs (241 atoms): 59 to 80 s each on 16 vCPUs (AMD EPYC).", "relaxations in r²SCAN and then in HSE06, in our DFT code (97 atoms): 110 s on 16 vCPUs (AMD EPYC).", "elastic bands in r²SCAN and then in HSE06, with their ends' relaxations, in our DFT code, 3 runs (97 atoms): 520 to 699 s each on 16 vCPUs (AMD EPYC).", "HSE06 single point, in our DFT code (97 atoms): 66 s on 16 vCPUs (AMD EPYC).", "r²SCAN single points that test a closed shell against spin-polarised states, in our DFT code, 3 runs (97 to 241 atoms): 68 to 158 s each on 16 vCPUs (AMD EPYC)."]}